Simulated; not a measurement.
{"formula": "ScMgPt5Si2", "space_group": "P4/mmm", "property": "relaxed structure and formation energy", "method": {"name": "r²SCAN", "program": "our DFT code", "known_error": "On alloys and other crystals with few anions or none in our tests, it missed measured formation enthalpies by 0.05 eV per atom and volumes by 1.5% on average. Its competing phases and elements may have used any of our builds. Put on one zero, their energies agreed within 0.13 meV per atom in nine of ten, but about one magnetic run in fifty ended in another state."}, "notes": ["A learned potential took the relaxation's first steps, and DFT finished it. No distortion of lower symmetry was looked for, except any that an order of spins or orbitals brings, so the crystal may be unstable against one.", "The values with spin–orbit coupling rest on a further run, with no atom moved. All the others leave it out. In our tests on six compounds, our DFT code and VASP differed by 0.01 eV per atom on average in the coupling's effect on the formation energy.", "The hull is built from a list of measured and predicted phases of these elements, in the same method. Most of those were relaxed by a learned potential and then loosely by DFT, which in a few left the potential's cell as it was.", "In our tests the cohesive energies of 22 transition metals missed by 0.4 eV per atom on average, and a compound carries its elements' errors in proportion.", "The states at the Fermi level are averaged over about 0.1 eV.", "A label such as Pt1 counts that element's sites, in the structure's order.", "The formation energy is relative to hcp Sc (ferromagnetic in r²SCAN, unlike the real metal; the moments lower that metal by about 40 meV per Sc atom), hcp Mg, fcc Pt and diamond Si.", "Our list of phases has no other structure of this formula, so none was compared."], "values": {"formation_energy_eV_per_atom": -0.924, "energy_above_hull_meV_per_atom": 76, "cohesive_energy_eV_per_atom": 5.75, "band_gap_eV": 0.0, "states_at_fermi_level_per_eV_per_atom": 0.42, "unenhanced_sommerfeld_coefficient_mJ_per_K2_per_mol_of_atoms": 1.0, "density_g_per_cm3": 12.9, "volume_Å3_per_atom": 15.75, "magnetic_order": "none", "formation_energy_with_spin_orbit_eV_per_atom": -0.897, "band_gap_with_spin_orbit_eV": 0.0, "states_at_fermi_level_with_spin_orbit_per_eV_per_atom": 0.44, "dimensions_of_bonding": 3, "is_polar": false, "nearest_neighbours_Å": {"Si–Si": 2.28, "Pt–Si": 2.35, "Mg–Pt": 2.84, "Sc–Si": 3.06}, "neighbours": {"Sc": "8 Si at 3.06 Å and 8 Pt at 3.11 Å", "Mg": "12 Pt (4 at 2.84 and 8 at 2.85 Å) [cuboctahedron]", "Pt1": "4 Mg at 2.84 Å and 8 Pt at 2.85 Å", "Pt2": "2 Si at 2.35 Å (117° apart), 6 Pt (4 at 2.84 and 2 at 2.85 Å), 2 Mg at 2.85 Å and 2 Sc at 3.11 Å", "Si": "1 Si at 2.28 Å, 4 Pt at 2.35 Å and 4 Sc at 3.06 Å"}, "lowest_mixture_of_other_formulas": [{"formula": "ScPt2Si", "space_group": "Cmcm", "share_of_atoms": 0.37, "formation_energy_eV_per_atom": -1.214, "structure_is_from": "the Materials Project"}, {"formula": "Mg2Pt3Si", "space_group": "R-3m", "share_of_atoms": 0.333, "formation_energy_eV_per_atom": -0.87, "structure_is_by_analogy": true}, {"formula": "Pt2Si", "space_group": "I4/mmm", "share_of_atoms": 0.167, "formation_energy_eV_per_atom": -0.769, "structure_is_from": "the Materials Project"}, {"formula": "ScPt5Si", "space_group": "P4/mmm", "share_of_atoms": 0.13, "formation_energy_eV_per_atom": -1.018, "structure_is_from": "Alexandria"}], "energy_above_that_mixture_meV_per_atom": 76}, "structure": {"cell": {"a": 4.015, "c": 8.793}, "sites": [["Sc", "1a", 0, 0, 0], ["Mg", "1b", 0, 0, 0.5], ["Pt", "1d", 0.5, 0.5, 0.5], ["Pt", "4i", 0, 0.5, 0.2696], ["Si", "2h", 0.5, 0.5, 0.1297]], "relaxed_in": "r²SCAN", "before_relaxation": {"source": "a calculated one from the Alexandria database", "space_group": "P4/mmm", "cell": {"a": 4.047, "c": 8.83}, "sites": [["Sc", "1a", 0, 0, 0], ["Mg", "1b", 0, 0, 0.5], ["Pt", "1d", 0.5, 0.5, 0.5], ["Pt", "4i", 0, 0.5, 0.2693], ["Si", "2h", 0.5, 0.5, 0.1291]]}}, "notes_on_the_results": {"notes": ["No lower state came from starting with parallel or opposed spins."]}, "run_times": {"relaxation_and_ground_state": ["The learned potential PET-MAD, first guess at the structure, which DFT may not use (9 atoms): 10 s on 4 vCPUs (Intel Xeon).", "Our DFT code, r²SCAN single point, 10 runs: from 7 s (9 atoms, 216 k-points, light settings) to 33 s (18 atoms, 128 k-points, spin-polarised, light settings) on 4 vCPUs (AMD EPYC), summing to 2.8 min.", "Our DFT code, r²SCAN single point (18 atoms, 128 k-points, spin-polarised, light settings): 15 s on 16 vCPUs (AMD EPYC).", "Our DFT code, r²SCAN relaxation (9 atoms, 294 k-points, 6 steps): 18 s on 4 vCPUs (AMD EPYC).", "Our DFT code, r²SCAN single point with band energies (9 atoms, 294 k-points, bands at 160 k-points): 8 s on 16 vCPUs (AMD EPYC).", "Our DFT code, r²SCAN single point with density of states (9 atoms, 128 k-points, 1,024-point k-mesh for the density of states): 18 s on 4 vCPUs (AMD EPYC).", "Our DFT code, r²SCAN+SOC single point with density of states (9 atoms, 128 k-points, 1,024-point k-mesh for the density of states): 19 s on 16 vCPUs (AMD EPYC).", "Together these used 25 vCPU-minutes."]}}